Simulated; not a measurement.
{"material": "amorphous Hf₀.₉Dy₀.₁O₁.₉₅ on InP", "family": "amorphous insulators on silicon, germanium and other cubic channels", "design": {"channel": "InP", "host": "Hf", "guest": "Dy", "share": 0.1, "nitrogen": 0}, "what": "one periodic stack of amorphous Hf₀.₉Dy₀.₁O₁.₉₅ and InP(001), with two interfaces", "formula": "Dy4Hf40In48O98P40", "method": "A stack is periodic, with two abrupt interfaces on InP(001), and has no native oxide, interlayer, hydrogen or fixed charge. Both of the channel's faces end in In. The insulator has just enough extra anions to take the electrons of the faces' cut bonds. The insulator was melted and quenched between the faces by the learned potential PET-MAD, with every mass set to 25 u, under restraints that keep the channel whole, its back bonds free of anions, the anions apart and the film unpolarised. Then r²SCAN relaxed it for up to about eight steps at one k-point, with the channel's inner planes held, and lined up the two sides by the potentials at their atoms. The insulator's edges are medians over 6 cells of the glass alone, which PET-MAD quenched and r²SCAN relaxed. They are from PBE0 with 1/ε∞ of exact exchange, in one snapshot of PET-MAD's zero-point and 300 K vibrations. The channel's edges are HSE06's at r²SCAN's lattice, with the valence edge raised as spin–orbit coupling raises r²SCAN's. The code is our DFT code, but for the channel's lattice and spin–orbit shift and the glass's ε∞, which are VASP's.", "check_against_measurements": {"summary": "This method failed its check, against internal photoemission from one group on 12 channels and photoemission from seven groups on silicon. Between channels, a change in the insulator's conduction edge over the channel's valence edge was 0.68 eV off (root mean square), where 0.5 was allowed and predicting no change gives 0.70. A change of insulator was 0.69 eV off for electrons, against 0.64, and 0.87 for holes, against 0.92. Without silica, both were about twice as far off as predicting no change. Against internal photoemission, the conduction edges of insulators other than silica lay 0.5 eV too low on silicon, on average, and 0.5 eV too high on germanium. Barriers for holes were 0.7 eV too high on average, and Al₂O₃'s and HfO₂'s on silicon 0.9 to 2.3 eV too high. Nine of the alloy channels weren't compared, SiGe among them. The channel's gap, which the barrier for electrons subtracts, is unchecked, as are the density, the permittivity and the bonds.", "properties": {}}, "known_limit": "Where our DFT code holds a lanthanide's 4f shell in the core, it uses pslibrary's PAW files with an added f projector. That projector was set by agreement with VASP, so a repeat in VASP isn't wholly independent.", "caveats": ["The potential feels no long-range field, and it sets where the ions near the interface end up, and so the interface's dipole. Melting eight pairs again in r²SCAN moved their mean barriers by up to 0.7 eV, and the standard errors leave that out.", "A stack has a gap if r²SCAN gives it over 0.3 eV at its one k-point. The others are averaged in, and the mean is unsound if they are the majority.", "The learned potential treated Dy as Y. DFT has Dy with its 4f shell in the core, so the edges leave out any 4f levels.", "By our own rule, a cell is partly crystallised if its cations' strongest Bragg peak is over half a perfect crystal's. Glassy ones have 0.15 to 0.4 of it, and some lie between.", "The hybrid's gaps of these glasses can miss those of real films by about 2 eV either way. Silica's is 9.9 eV against a measured 8.9 (Afanas'ev and Stesmans, 2000)."], "this_stack": {"electron_barrier_ev": 2.564, "hole_barrier_ev": 2.126, "r2scan_gap_at_one_k_point_ev": 1.749}, "mean_of_all_stacks": {"electron_barrier_ev": 2.571, "hole_barrier_ev": 2.119, "percent_with_a_gap": 100.0}, "partly_crystallised": false, "strongest_bragg_peak_of_the_cations": 0.335, "mean_atom_of_the_channel_faces": {"bonds_to_insulator_anions": 2.312, "bonds_to_insulator_cations": 0.062, "bonds_along_the_face": 0.0, "share_with_under_four_bonds": 0.0}, "largest_force_left_ev_angstrom": 0.159, "quench_ps": 13.8, "structure_from_learned_potential": {"lattice_angstrom": [[11.81, 0.0, 0.0], [0.0, 11.81, 0.0], [0.0, 0.0, 30.494]], "sites_fractional": [["In", 0.9941, 0.9902, 0.4871], ["In", 0.2382, 0.2264, 0.4846], ["In", 0.9488, 0.4447, 0.493], ["In", 0.2675, 0.7563, 0.4904], ["In", 0.5536, 0.0106, 0.4917], ["In", 0.7503, 0.2354, 0.4654], ["In", 0.5457, 0.5347, 0.4827], ["In", 0.7765, 0.7631, 0.4746], ["P", 0.1186, 0.3736, 0.4431], ["P", 0.388, 0.1153, 0.4433], ["P", 0.1307, 0.8695, 0.44], ["P", 0.3788, 0.6255, 0.4382], ["P", 0.6251, 0.3849, 0.4321], ["P", 0.8865, 0.1095, 0.4294], ["P", 0.6283, 0.8753, 0.433], ["P", 0.8873, 0.6124, 0.4355], ["In", 0.0052, 0.2525, 0.3872], ["In", 0.2527, 0.9996, 0.3905], ["In", 0.0055, 0.7494, 0.3884], ["In", 0.2467, 0.4997, 0.3904], ["In", 0.4937, 0.2477, 0.3889], ["In", 0.7492, 0.9977, 0.3839], ["In", 0.4971, 0.7504, 0.3867], ["In", 0.7557, 0.5071, 0.3849], ["P", 0.125, 0.125, 0.3389], ["P", 0.375, 0.375, 0.3389], ["P", 0.125, 0.625, 0.3389], ["P", 0.375, 0.875, 0.3389], ["P", 0.625, 0.125, 0.3389], ["P", 0.875, 0.375, 0.3389], ["P", 0.625, 0.625, 0.3389], ["P", 0.875, 0.875, 0.3389], ["In", 0.0, 0.0, 0.2905], ["In", 0.25, 0.25, 0.2905], ["In", 0.0, 0.5, 0.2905], ["In", 0.25, 0.75, 0.2905], ["In", 0.5, 0.0, 0.2905], ["In", 0.75, 0.25, 0.2905], ["In", 0.5, 0.5, 0.2905], ["In", 0.75, 0.75, 0.2905], ["P", 0.125, 0.375, 0.2421], ["P", 0.375, 0.125, 0.2421], ["P", 0.125, 0.875, 0.2421], ["P", 0.375, 0.625, 0.2421], ["P", 0.625, 0.375, 0.2421], ["P", 0.875, 0.125, 0.2421], ["P", 0.625, 0.875, 0.2421], ["P", 0.875, 0.625, 0.2421], ["In", 0.0, 0.25, 0.1936], ["In", 0.25, 0.0, 0.1936], ["In", 0.0, 0.75, 0.1936], ["In", 0.25, 0.5, 0.1936], ["In", 0.5, 0.25, 0.1936], ["In", 0.75, 0.0, 0.1936], ["In", 0.5, 0.75, 0.1936], ["In", 0.75, 0.5, 0.1936], ["P", 0.125, 0.125, 0.1452], ["P", 0.375, 0.375, 0.1452], ["P", 0.125, 0.625, 0.1452], ["P", 0.375, 0.875, 0.1452], ["P", 0.625, 0.125, 0.1452], ["P", 0.875, 0.375, 0.1452], ["P", 0.625, 0.625, 0.1452], ["P", 0.875, 0.875, 0.1452], ["In", 0.9965, 0.0024, 0.0968], ["In", 0.2549, 0.2496, 0.0965], ["In", 0.9972, 0.5037, 0.0954], ["In", 0.2544, 0.7468, 0.096], ["In", 0.4954, 0.0073, 0.0978], ["In", 0.754, 0.2522, 0.0953], ["In", 0.5084, 0.4924, 0.0942], ["In", 0.7472, 0.7547, 0.0968], ["P", 0.1292, 0.3753, 0.0501], ["P", 0.3917, 0.1387, 0.0444], ["P", 0.1405, 0.8885, 0.0498], ["P", 0.3777, 0.6182, 0.0439], ["P", 0.653, 0.3918, 0.0425], ["P", 0.8664, 0.1177, 0.0468], ["P", 0.6282, 0.8949, 0.0506], ["P", 0.8751, 0.6366, 0.0487], ["In", 0.014, 0.2323, 0.0076], ["In", 0.2458, 0.0283, 0.0013], ["In", 0.9997, 0.7776, 0.0066], ["In", 0.2304, 0.5096, 0.9973], ["In", 0.5398, 0.2517, 0.9974], ["In", 0.7421, 0.9981, 0.9892], ["In", 0.5241, 0.746, 0.0101], ["In", 0.7577, 0.5465, 0.9856], ["O", 0.5755, 0.1697, 0.6346], ["Hf", 0.2564, 0.2653, 0.7062], ["Hf", 0.4156, 0.2242, 0.6143], ["Hf", 0.1815, 0.0418, 0.7733], ["O", 0.27, 0.6664, 0.8225], ["O", 0.6499, 0.5362, 0.7255], ["O", 0.0343, 0.3943, 0.783], ["O", 0.6811, 0.7513, 0.7678], ["Hf", 0.6588, 0.7664, 0.9164], ["Hf", 0.1018, 0.1291, 0.5726], ["O", 0.202, 0.9996, 0.5909], ["O", 0.0018, 0.7018, 0.6032], ["O", 0.6655, 0.4551, 0.5601], ["O", 0.1262, 0.4953, 0.6397], ["O", 0.5846, 0.0607, 0.8488], ["Hf", 0.1139, 0.7568, 0.7252], ["O", 0.2459, 0.4427, 0.7219], ["O", 0.6447, 0.9777, 0.6665], ["O", 0.0225, 0.2559, 0.8677], ["O", 0.2931, 0.7187, 0.7357], ["O", 0.7352, 0.7599, 0.6845], ["O", 0.8614, 0.6411, 0.8118], ["O", 0.9859, 0.6402, 0.6932], ["O", 0.0863, 0.6144, 0.9925], ["O", 0.1322, 0.1056, 0.8312], ["O", 0.2574, 0.086, 0.714], ["Hf", 0.78, 0.5726, 0.871], ["O", 0.8927, 0.4508, 0.8515], ["O", 0.4482, 0.2178, 0.7859], ["Dy", 0.9277, 0.9824, 0.7068], ["O", 0.1126, 0.596, 0.7596], ["O", 0.653, 0.3125, 0.7103], ["Hf", 0.8803, 0.3214, 0.898], ["O", 0.4456, 0.4464, 0.7724], ["Hf", 0.8854, 0.7249, 0.6494], ["O", 0.5186, 0.7747, 0.6903], ["Hf", 0.6286, 0.8836, 0.7243], ["O", 0.6797, 0.7103, 0.9802], ["O", 0.4397, 0.5708, 0.687], ["O", 0.0281, 0.7643, 0.9327], ["O", 0.5271, 0.2806, 0.8693], ["O", 0.2473, 0.4426, 0.8182], ["O", 0.0982, 0.3049, 0.688], ["O", 0.4197, 0.2898, 0.6833], ["O", 0.9675, 0.0305, 0.5576], ["O", 0.8957, 0.9062, 0.9781], ["Hf", 0.3576, 0.7259, 0.6721], ["Hf", 0.3555, 0.8388, 0.9139], ["O", 0.6591, 0.5647, 0.9222], ["O", 0.1852, 0.6981, 0.6666], ["O", 0.84, 0.1479, 0.6895], ["Hf", 0.6484, 0.1681, 0.8919], ["O", 0.3352, 0.0047, 0.8027], ["O", 0.6525, 0.4924, 0.8372], ["O", 0.8248, 0.7225, 0.9018], ["O", 0.8395, 0.3156, 0.5149], ["Dy", 0.9449, 0.0766, 0.8345], ["O", 0.9176, 0.405, 0.6944], ["Hf", 0.1885, 0.3871, 0.5931], ["O", 0.2544, 0.1924, 0.6396], ["O", 0.4921, 0.894, 0.7658], ["O", 0.7297, 0.9208, 0.9225], ["O", 0.8824, 0.5165, 0.9311], ["Hf", 0.9088, 0.8788, 0.9122], ["Hf", 0.6701, 0.1467, 0.6905], ["O", 0.274, 0.2586, 0.8627], ["Hf", 0.4951, 0.0596, 0.7946], ["Hf", 0.195, 0.0181, 0.6593], ["Hf", 0.8386, 0.9271, 0.577], ["Hf", 0.3501, 0.82, 0.7943], ["Dy", 0.1626, 0.1186, 0.9033], ["O", 0.8665, 0.878, 0.5111], ["O", 0.4849, 0.3765, 0.9557], ["O", 0.1979, 0.7811, 0.5525], ["Dy", 0.7043, 0.262, 0.5673], ["O", 0.0394, 0.0985, 0.6451], ["O", 0.8752, 0.902, 0.8421], ["O", 0.5157, 0.3075, 0.5705], ["O", 0.2386, 0.2498, 0.5534], ["O", 0.277, 0.98, 0.9345], ["O", 0.0996, 0.909, 0.6923], ["Hf", 0.7578, 0.4219, 0.6759], ["O", 0.7083, 0.3366, 0.9099], ["O", 0.5921, 0.4532, 0.6488], ["O", 0.7847, 0.571, 0.6399], ["O", 0.3539, 0.4009, 0.6096], ["O", 0.0092, 0.0123, 0.8982], ["O", 0.0103, 0.059, 0.764], ["Hf", 0.3065, 0.561, 0.7695], ["Hf", 0.6168, 0.6439, 0.6719], ["Hf", 0.5611, 0.4303, 0.9037], ["O", 0.3145, 0.894, 0.653], ["O", 0.8082, 0.1727, 0.8706], ["O", 0.8943, 0.8956, 0.6395], ["Hf", 0.5064, 0.4746, 0.5893], ["O", 0.8003, 0.3099, 0.6297], ["O", 0.4095, 0.8341, 0.5247], ["Hf", 0.9588, 0.2493, 0.6558], ["O", 0.961, 0.8098, 0.7495], ["O", 0.7403, 0.0623, 0.588], ["O", 0.6256, 0.909, 0.5445], ["O", 0.0851, 0.5815, 0.865], ["Hf", 0.0027, 0.5413, 0.8106], ["O", 0.185, 0.8675, 0.775], ["O", 0.648, 0.7061, 0.853], ["O", 0.4061, 0.843, 0.8554], ["O", 0.0392, 0.2833, 0.5961], ["O", 0.5995, 0.0707, 0.7406], ["O", 0.8999, 0.55, 0.541], ["O", 0.2133, 0.2295, 0.7687], ["O", 0.1152, 0.1133, 0.5059], ["Hf", 0.5059, 0.4199, 0.7105], ["O", 0.419, 0.4842, 0.8707], ["Hf", 0.5829, 0.0009, 0.6052], ["O", 0.2811, 0.6933, 0.9168], ["Hf", 0.5428, 0.7518, 0.5557], ["O", 0.4529, 0.665, 0.7848], ["Hf", 0.1393, 0.2948, 0.8207], ["O", 0.1732, 0.5189, 0.5565], ["O", 0.496, 0.8517, 0.6061], ["O", 0.4997, 0.8104, 0.9444], ["Hf", 0.8341, 0.8096, 0.7901], ["Hf", 0.6057, 0.6174, 0.7951], ["O", 0.6656, 0.6643, 0.5155], ["O", 0.9338, 0.2943, 0.9552], ["O", 0.1837, 0.49, 0.9305], ["O", 0.6421, 0.1547, 0.5092], ["Hf", 0.0368, 0.5949, 0.9307], ["Hf", 0.4005, 0.3318, 0.8287], ["O", 0.7804, 0.9392, 0.7499], ["Hf", 0.266, 0.5632, 0.8755], ["O", 0.428, 0.0613, 0.586], ["Hf", 0.0756, 0.4844, 0.7028], ["O", 0.6321, 0.1297, 0.9572], ["O", 0.336, 0.7021, 0.6066], ["O", 0.463, 0.5822, 0.5392], ["O", 0.78, 0.7601, 0.5873], ["Hf", 0.3256, 0.8777, 0.5851], ["O", 0.584, 0.6396, 0.6052], ["Hf", 0.7651, 0.5919, 0.5705], ["Hf", 0.157, 0.6519, 0.5999], ["O", 0.1424, 0.15, 0.9735]]}, "structure_after_r2scan": {"lattice_angstrom": [[11.81, 0.0, 0.0], [0.0, 11.81, 0.0], [0.0, 0.0, 30.494]], "sites_fractional": [["In", 0.9809, 0.9823, 0.4908], ["In", 0.2298, 0.2157, 0.4883], ["In", 0.9595, 0.4501, 0.5025], ["In", 0.241, 0.7372, 0.4914], ["In", 0.5526, 0.0178, 0.4866], ["In", 0.7578, 0.2434, 0.4681], ["In", 0.5333, 0.5322, 0.4819], ["In", 0.7798, 0.7389, 0.4799], ["P", 0.1174, 0.3693, 0.4463], ["P", 0.3837, 0.1155, 0.4431], ["P", 0.1211, 0.8673, 0.4414], ["P", 0.3702, 0.6239, 0.4374], ["P", 0.624, 0.3837, 0.4333], ["P", 0.8845, 0.1082, 0.4315], ["P", 0.636, 0.8668, 0.4351], ["P", 0.8949, 0.6048, 0.4347], ["In", 0.0039, 0.2511, 0.3887], ["In", 0.2491, 0.9954, 0.3914], ["In", 0.0015, 0.7475, 0.3881], ["In", 0.2436, 0.495, 0.3905], ["In", 0.494, 0.248, 0.3892], ["In", 0.7476, 0.995, 0.3852], ["In", 0.4974, 0.7513, 0.3881], ["In", 0.755, 0.5059, 0.3858], ["P", 0.125, 0.125, 0.3389], ["P", 0.375, 0.375, 0.3389], ["P", 0.125, 0.625, 0.3389], ["P", 0.375, 0.875, 0.3389], ["P", 0.625, 0.125, 0.3389], ["P", 0.875, 0.375, 0.3389], ["P", 0.625, 0.625, 0.3389], ["P", 0.875, 0.875, 0.3389], ["In", 0.0, 0.0, 0.2905], ["In", 0.25, 0.25, 0.2905], ["In", 0.0, 0.5, 0.2905], ["In", 0.25, 0.75, 0.2905], ["In", 0.5, 0.0, 0.2905], ["In", 0.75, 0.25, 0.2905], ["In", 0.5, 0.5, 0.2905], ["In", 0.75, 0.75, 0.2905], ["P", 0.125, 0.375, 0.2421], ["P", 0.375, 0.125, 0.2421], ["P", 0.125, 0.875, 0.2421], ["P", 0.375, 0.625, 0.2421], ["P", 0.625, 0.375, 0.2421], ["P", 0.875, 0.125, 0.2421], ["P", 0.625, 0.875, 0.2421], ["P", 0.875, 0.625, 0.2421], ["In", 0.0, 0.25, 0.1936], ["In", 0.25, 0.0, 0.1936], ["In", 0.0, 0.75, 0.1936], ["In", 0.25, 0.5, 0.1936], ["In", 0.5, 0.25, 0.1936], ["In", 0.75, 0.0, 0.1936], ["In", 0.5, 0.75, 0.1936], ["In", 0.75, 0.5, 0.1936], ["P", 0.125, 0.125, 0.1452], ["P", 0.375, 0.375, 0.1452], ["P", 0.125, 0.625, 0.1452], ["P", 0.375, 0.875, 0.1452], ["P", 0.625, 0.125, 0.1452], ["P", 0.875, 0.375, 0.1452], ["P", 0.625, 0.625, 0.1452], ["P", 0.875, 0.875, 0.1452], ["In", 0.9945, 0.0029, 0.0961], ["In", 0.2518, 0.2505, 0.0962], ["In", 0.995, 0.5045, 0.0947], ["In", 0.2521, 0.7473, 0.0961], ["In", 0.4928, 0.0086, 0.0979], ["In", 0.754, 0.2512, 0.0949], ["In", 0.5062, 0.4925, 0.0941], ["In", 0.746, 0.7546, 0.0967], ["P", 0.1218, 0.3708, 0.0493], ["P", 0.3829, 0.1342, 0.0442], ["P", 0.1329, 0.8835, 0.049], ["P", 0.3692, 0.6137, 0.0442], ["P", 0.6468, 0.387, 0.0423], ["P", 0.86, 0.1129, 0.0456], ["P", 0.623, 0.8921, 0.0512], ["P", 0.866, 0.6312, 0.0479], ["In", 0.0058, 0.2296, 0.0053], ["In", 0.2346, 0.0257, 0.0007], ["In", 0.9906, 0.7712, 0.0059], ["In", 0.2222, 0.5051, 0.9966], ["In", 0.531, 0.2453, 0.9981], ["In", 0.7311, 0.9908, 0.9883], ["In", 0.5141, 0.7442, 0.012], ["In", 0.7421, 0.5392, 0.9859], ["O", 0.5606, 0.1627, 0.6327], ["Hf", 0.2395, 0.2423, 0.7066], ["Hf", 0.3979, 0.218, 0.6125], ["Hf", 0.1498, 0.0154, 0.7701], ["O", 0.2523, 0.6475, 0.8251], ["O", 0.6225, 0.5242, 0.7299], ["O", 0.0142, 0.3837, 0.7797], ["O", 0.6537, 0.7403, 0.7707], ["Hf", 0.6379, 0.7563, 0.9163], ["Hf", 0.0947, 0.1124, 0.5759], ["O", 0.1828, 0.973, 0.5938], ["O", 0.9356, 0.6541, 0.6096], ["O", 0.6584, 0.4545, 0.5677], ["O", 0.1123, 0.4837, 0.6448], ["O", 0.5514, 0.0499, 0.8476], ["Hf", 0.0879, 0.7403, 0.7296], ["O", 0.2278, 0.4185, 0.7264], ["O", 0.609, 0.9645, 0.6667], ["O", 0.995, 0.2396, 0.8634], ["O", 0.2648, 0.7027, 0.7368], ["O", 0.7039, 0.7462, 0.6877], ["O", 0.8462, 0.633, 0.8117], ["O", 0.9619, 0.5971, 0.7022], ["O", 0.0763, 0.6063, 0.9931], ["O", 0.1068, 0.0839, 0.8297], ["O", 0.2541, 0.0675, 0.7155], ["Hf", 0.7578, 0.5628, 0.8712], ["O", 0.8696, 0.438, 0.8517], ["O", 0.4079, 0.2045, 0.784], ["Dy", 0.907, 0.9718, 0.7047], ["O", 0.0976, 0.5825, 0.7643], ["O", 0.6316, 0.2973, 0.7108], ["Hf", 0.8568, 0.3043, 0.8962], ["O", 0.4295, 0.4339, 0.7764], ["Hf", 0.8623, 0.7017, 0.6675], ["O", 0.487, 0.7589, 0.6908], ["Hf", 0.597, 0.8716, 0.7242], ["O", 0.6643, 0.7014, 0.9804], ["O", 0.4114, 0.5536, 0.6921], ["O", 0.0089, 0.7497, 0.9322], ["O", 0.5047, 0.2671, 0.8698], ["O", 0.2254, 0.4232, 0.8195], ["O", 0.0814, 0.2856, 0.6874], ["O", 0.4004, 0.2746, 0.6832], ["O", 0.955, 0.0217, 0.5615], ["O", 0.8809, 0.8955, 0.9774], ["Hf", 0.3273, 0.7065, 0.675], ["Hf", 0.3335, 0.8213, 0.9164], ["O", 0.6398, 0.5515, 0.9233], ["O", 0.1342, 0.7079, 0.667], ["O", 0.8131, 0.1306, 0.6879], ["Hf", 0.6241, 0.152, 0.8912], ["O", 0.303, 0.9846, 0.8015], ["O", 0.6305, 0.4791, 0.8387], ["O", 0.8021, 0.7099, 0.9033], ["O", 0.8383, 0.3233, 0.5199], ["Dy", 0.9198, 0.0598, 0.8343], ["O", 0.894, 0.3759, 0.6968], ["Hf", 0.1639, 0.3743, 0.5969], ["O", 0.2354, 0.1725, 0.6403], ["O", 0.4642, 0.8795, 0.7672], ["O", 0.7117, 0.9105, 0.9223], ["O", 0.864, 0.5059, 0.9325], ["Hf", 0.889, 0.8631, 0.9114], ["Hf", 0.6434, 0.1298, 0.6897], ["O", 0.2493, 0.2372, 0.8612], ["Hf", 0.4617, 0.0458, 0.7932], ["Hf", 0.1832, 0.0002, 0.6623], ["Hf", 0.8289, 0.9101, 0.5816], ["Hf", 0.3231, 0.8032, 0.7972], ["Dy", 0.1445, 0.0976, 0.9011], ["O", 0.8609, 0.8635, 0.5158], ["O", 0.467, 0.3677, 0.9575], ["O", 0.1565, 0.7484, 0.555], ["Dy", 0.6877, 0.2646, 0.5671], ["O", 0.0218, 0.0777, 0.6504], ["O", 0.8539, 0.882, 0.8402], ["O", 0.5007, 0.304, 0.5695], ["O", 0.2276, 0.2389, 0.5574], ["O", 0.2562, 0.9645, 0.9349], ["O", 0.0935, 0.9136, 0.7072], ["Hf", 0.7366, 0.4039, 0.6762], ["O", 0.6865, 0.3198, 0.9107], ["O", 0.5665, 0.4439, 0.6525], ["O", 0.7566, 0.5626, 0.6473], ["O", 0.3324, 0.3948, 0.6089], ["O", 0.9877, 0.9969, 0.8977], ["O", 0.9757, 0.0359, 0.7659], ["Hf", 0.2867, 0.5446, 0.7712], ["Hf", 0.5868, 0.6269, 0.6739], ["Hf", 0.5419, 0.4174, 0.9044], ["O", 0.2937, 0.8713, 0.6557], ["O", 0.7828, 0.1559, 0.87], ["O", 0.8839, 0.8635, 0.6428], ["Hf", 0.4882, 0.4689, 0.5897], ["O", 0.7841, 0.2987, 0.6294], ["O", 0.3752, 0.8015, 0.5293], ["Hf", 0.9379, 0.2309, 0.6567], ["O", 0.9183, 0.7864, 0.735], ["O", 0.7218, 0.0336, 0.5902], ["O", 0.5768, 0.9124, 0.5402], ["O", 0.0637, 0.5648, 0.8667], ["Hf", 0.9809, 0.5274, 0.8123], ["O", 0.1499, 0.8388, 0.7831], ["O", 0.6267, 0.691, 0.8541], ["O", 0.3801, 0.8291, 0.8577], ["O", 0.0236, 0.2642, 0.599], ["O", 0.5694, 0.0585, 0.7409], ["O", 0.8675, 0.5751, 0.5319], ["O", 0.1675, 0.2017, 0.7648], ["O", 0.11, 0.0988, 0.5098], ["Hf", 0.4838, 0.4018, 0.713], ["O", 0.397, 0.4678, 0.8729], ["Hf", 0.5548, 0.9891, 0.6028], ["O", 0.2634, 0.673, 0.9196], ["Hf", 0.5305, 0.746, 0.5552], ["O", 0.4291, 0.6533, 0.7852], ["Hf", 0.1165, 0.2726, 0.8188], ["O", 0.1092, 0.495, 0.5581], ["O", 0.4656, 0.8385, 0.6055], ["O", 0.4802, 0.8006, 0.9458], ["Hf", 0.8071, 0.7989, 0.7865], ["Hf", 0.5801, 0.5992, 0.7945], ["O", 0.6456, 0.6533, 0.5141], ["O", 0.9189, 0.2792, 0.9522], ["O", 0.1641, 0.4722, 0.9321], ["O", 0.6451, 0.1559, 0.5087], ["Hf", 0.0192, 0.5799, 0.9324], ["Hf", 0.3782, 0.3172, 0.8299], ["O", 0.7523, 0.9275, 0.748], ["Hf", 0.2445, 0.5445, 0.8772], ["O", 0.4092, 0.064, 0.5854], ["Hf", 0.0532, 0.4516, 0.7114], ["O", 0.6138, 0.1183, 0.9572], ["O", 0.2922, 0.6712, 0.6119], ["O", 0.4476, 0.5701, 0.5393], ["O", 0.7227, 0.767, 0.5812], ["Hf", 0.292, 0.8379, 0.5872], ["O", 0.5582, 0.632, 0.6076], ["Hf", 0.7548, 0.5967, 0.5757], ["Hf", 0.1033, 0.6321, 0.6044], ["O", 0.131, 0.1433, 0.9715]]}, "definitions": "The barrier for holes is the channel's valence edge less the insulator's, and that for electrons is the insulator's conduction edge less the channel's. By our own rule, the glass's valence edge passes over one filled level for every 20 anions, which in oxides usually puts it 0.2 to 0.7 eV under the highest, and with nitrogen can put it further. Its conduction edge passes over up to as many empty levels that are spread over fewer than ten atoms.", "run_times": ["r²SCAN and HSE06 on the channel's crystal in our DFT code (8 atoms): 28 s on 16 vCPUs (AMD EPYC).", "melt, quench and vibrations of the glass with PET-MAD, 6 runs (103 atoms): 875 to 1,876 s each on 4 vCPUs (AMD EPYC, Intel Xeon).", "r²SCAN relaxation of the glass in our DFT code, 6 runs (103 atoms): 170 to 494 s each on 16 vCPUs (AMD EPYC, Intel Xeon).", "levels of the glass in our DFT code, once with HSE06 and twice with dielectric-dependent PBE0, 6 runs (103 atoms): 437 to 1,045 s each on 16 vCPUs (AMD EPYC, Intel Xeon).", "melt and quench of the insulator on the channel with PET-MAD, 10 runs (230 atoms): 930 to 1,713 s each on 16 vCPUs (AMD EPYC, Intel Xeon).", "r²SCAN relaxation of the stack in our DFT code, 10 runs (230 atoms): 252 to 685 s each on 16 vCPUs (AMD EPYC, Intel Xeon)."]}